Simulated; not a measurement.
{"formula": "CaPdAu2", "space_group": "P4/mmm", "property": "Mössbauer parameters", "of": {"nucleus": "197Au"}, "method": {"name": "r²SCAN", "program": "dft", "known_error": "Those of linear gold(I) were 11 to 38% too small, and those of square-planar gold(III) up to 1.9 mm/s off, most of all where the measured one is near zero."}, "notes": ["Spin–orbit coupling is left out, which can move the gradients at and beside Au. In our tests it moved some heavy elements' by next to nothing, and Bi's in Bi₂Se₃ by over half.", "The line was fitted to shifts from −1.47 to +2.45 mm/s, so one outside that range may be further off."], "caution": "The crystal's structure or ground state is in some doubt; see the notes after the results.", "values": {"sites": {"Au": {"isomer_shift_mm_per_s": null, "quadrupole_splitting_mm_per_s": -1.74, "Vzz_1e21_V_per_m2": -16.2, "asymmetry": 0.27, "Vzz_axis": "at right angles to c"}}}, "structure": {"cell": {"a": 4.19, "c": 4.201}, "sites": [["Ca", "1a", 0, 0, 0], ["Pd", "1c", 0.5, 0.5, 0], ["Au", "2e", 0, 0.5, 0.5]], "relaxed_in": "r²SCAN", "starting_structure": "a calculated one from the Alexandria database"}, "ground_state": {"method": "r²SCAN", "program": "dft", "energy_above_hull_meV_per_atom": 43, "magnetic_order": "none"}, "notes_on_the_results": {"notes": ["The parameters are for atoms at rest. Velocities are for the γ ray of 77.3 keV. The splitting has the sign of eQVzz, for the ground level's tabulated quadrupole moment Q of +547 mb (Stone, IAEA, INDC(NDS)-0833, 2021).", "At Au the isomer shift comes out as +3.00 mm/s.", "By Löwdin's projections in the DFT code, Au's d orbitals hold 9.69 electrons, and dxy + dx²−y² − (dxz + dyz)/2 − dz² is −0.01, with z along the axis of Vzz. These counts move charge from anions to cations, so they compare only between sites with like neighbours, and to about 0.03 electron. A positive imbalance makes Vzz more positive, but uneven p orbitals, which aren't counted, often outweigh it.", "The isomer shift is against a source in Pt, from the density at the nucleus by a straight line that is fitted to the measured shifts of 12 sites. It misses those by nearly a fifth of their range, so the shift isn't given as a value.", "The remaining notes are on the crystal's structure and ground state.", "Another structure of this formula, one from Alexandria in space group R-3m, lies 16 meV per atom below the crystal."]}, "run_times": {"this_property": ["r²SCAN single point with electric field gradients (4 atoms, 13,600 k-points): 2.4 min on 4 vCPUs (Intel Xeon).", "r²SCAN single point with electric field gradients on a coarser k-mesh as a check (4 atoms, 5,096 k-points): 23 s on 4 vCPUs (Intel Xeon).", "r²SCAN single point (4 atoms, 2,662 k-points): 22 s on 4 vCPUs (Intel Xeon).", "Together these used 12 vCPU-minutes."]}}